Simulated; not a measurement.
{"formula": "MgMnF6", "space_group": "R-3", "property": "electronic permittivity and Born charges", "method": {"name": "HSE06 perturbation theory, with the ions held, on the structure from r²SCAN+U (U = 1.7 eV on Mn), in its magnetic order", "program": "dft", "known_error": "In our tests of HSE06 on 15 magnetic insulators, beside four in which it gave no value or didn't finish, the electronic permittivity was typically 6% from the measured one, and no crystal's mean error was much over 10%, except in two compounds of Eu, whose values were 20 and 51% too high."}, "notes": ["The indices and the reflectance, at normal incidence, hold well below the gap and above the vibrations, and the polarisability is by Clausius and Mossotti's relation. A single permittivity is a mean over directions, and the single index and the reflectance follow from the mean electronic permittivity. The principal indices are listed lowest first, and the birefringence is their spread.", "Tensors have x along a and y in the plane of a and b, and a Born tensor is that of the atom at its site's listed position, with a row for each direction of the field.", "The structure's stability wasn't tested in HSE06.", "The remaining notes are on the crystal's structure and ground state.", "In our tests on five chlorides and bromides, the gap in r²SCAN with a U was up to 1.5 eV too narrow. We have tested no fluoride, whose gap may be several eV too narrow.", "r²SCAN+U can choose the wrong magnetic order, or give one to a crystal that really has none."], "caution": "The crystal's structure or ground state is in some doubt; see the notes after the results.", "structure": {"cell": {"a": 4.965, "c": 13.161}, "sites": [["Mg", "3a", 0, 0, 0], ["Mn", "3b", 0, 0, 0.5], ["F", "18f", 0.0182, 0.3919, 0.2462]], "relaxed_in": "r²SCAN+U (U = 1.7 eV on Mn)", "starting_structure": "a calculated one from the Materials Project"}, "values": {"electronic_permittivity": 2.38, "refractive_index": 1.54, "principal_refractive_indices": [1.541, 1.541, 1.549], "birefringence": 0.008, "reflectance_below_the_gap": 0.046, "electronic_polarisability_Å3_per_formula_unit": 7.06, "electronic_permittivity_tensor": [[2.37, 0, 0], [0, 2.37, 0], [0, 0, 2.4]], "born_charges_e": [{"site": "Mg", "mean": 2.51, "tensor": [[2.43, -0.45, 0], [0.45, 2.43, 0], [0, 0, 2.67]]}, {"site": "Mn", "mean": 3.72, "tensor": [[3.73, 0.14, 0], [-0.14, 3.73, 0], [0, 0, 3.71]]}, {"site": "F", "mean": -1.04, "tensor": [[-1.05, -0.4, 0.51], [-0.5, -1.01, 0.51], [0.53, 0.46, -1.06]]}]}, "ground_state": {"method": "r²SCAN+U", "program": "dft", "energy_above_hull_meV_per_atom": 0, "magnetic_order": "ferromagnetic", "kind_of_order_is_decided_in_this_method": false}, "notes_on_the_results": {"notes": ["The remaining notes are on the crystal's structure and ground state.", "The magnetic order is undecided, since the lowest states are too close to rank with confidence.", "The gap depends on the order: in r²SCAN+U and on the same k-points, another state, with opposed spins and no net moment, has a gap that is 0.13 eV wider."]}, "run_times": {"this_property": ["HSE06 single point (8 atoms, 3×3×3 k-mesh, spin-polarised): 8 s on 16 vCPUs (AMD EPYC).", "HSE06 DFPT permittivity and Born charges with their ground state (8 atoms, 3×3×3 k-mesh, further k-points of its own for the field's response, spin-polarised): 47 s on 16 vCPUs (AMD EPYC).", "Together these used 15 vCPU-minutes."]}}